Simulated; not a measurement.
{"formula": "BaMgAu2", "space_group": "R-3m", "property": "optical response and colour of a metal", "method": {"name": "r²SCAN", "program": "dft", "known_error": "In our tests on 21 metals, its reflectance near 633 nm missed the measured one by 4 percentage points in the median, but by 19 to 28 in copper, TiN and AuAl₂, and in an earlier test by 38 in VN."}, "notes": ["The spectrum is that of independent particles, without local fields or spin–orbit coupling. The free electrons' damping isn't calculated, but taken as 0.1 eV. The transitions between bands are smeared by 0.1 eV, and their lifetimes, which would smooth peaks and dips, are left out.", "A reflectance is a flat surface's at normal incidence, and the colour is that of its mirror reflection in daylight. They and ε are means over polarisations. The film is free-standing and has that mean ε, and the sunlight is AM1.5G. The sphere is far smaller than the wavelength, and a value for a range is a mean over photon energy.", "r²SCAN puts the filled d bands of Au too high, so any transitions from them begin too low, in a true metal by some tenths of an eV.", "The lowest plasmon is taken as the first energy at which ε₁ rises through zero with an ε₂ under 2, or under 5 if that zero is sharp. The strongest peak of energy loss can lie far higher."], "caution": "The crystal's structure or ground state is in some doubt; see the notes after the results.", "structure": {"cell": {"a": 4.718, "c": 16.782}, "sites": [["Ba", "3a", 0, 0, 0], ["Mg", "3b", 0, 0, 0.5], ["Au", "6c", 0, 0, 0.2023]], "relaxed_in": "r²SCAN", "starting_structure": "a calculated one from the Alexandria database"}, "values": {"unscreened_plasma_energy_of_free_electrons_eV": 4.87, "least_unscreened_plasma_energy_over_polarisations_eV": 3.46, "polarisation_of_plasmon_and_onset": "across c", "lowest_plasmon_eV": 7.32, "interband_onset_eV": null, "reflectance_percent": {"450 nm": 48, "550 nm": 52, "633 nm": 56, "650 nm": 56}, "permittivity_at_633_nm": {"ε1": -4.8, "ε2": 11}, "interband_ε2": {"0.5 eV": 49, "0.75 eV": 28, "1 eV": 23, "1.25 eV": 18, "1.5 eV": 11, "2 eV": 10, "3 eV": 4.0, "5 eV": 4.7}, "plasmonic_quality_−ε1/ε2_at_633_nm": 0.44, "colour_CIELAB": {"L*": 78, "a*": 1, "b*": 4, "C*": 5}, "sunlight_absorbed_by_an_opaque_piece_percent": 39, "daylight_through_a_10_nm_film_percent": 42, "width_of_hyperbolic_range_eV": 0.0, "absorption_of_a_small_sphere_in_water_um2_per_um3": {"400 to 700 nm": 32, "700 to 1350 nm": 7.1}, "mean_interband_ε2_from_800_to_2500_nm": 24}, "ground_state": {"method": "r²SCAN", "program": "dft", "energy_above_hull_meV_per_atom": 18, "magnetic_order": "none"}, "notes_on_the_results": {"notes": ["The free electrons' plasma energy is 4.87 eV (5.4 across c and 3.5 along c). The plasmon is given for light polarised across c, where the crystal conducts best. With the transitions between bands, the lowest plasmon lies at 7.32 eV, where that polarisation's ε₁ rises through zero and ε₂, with the free electrons' part, is 1.6. By axis, the lowest plasmons are: 7.32 eV across c and 4.27 eV (a zero at 1.43 eV is too damped) along c.", "Up to 8 eV, the mean ε₂ of the transitions between bands has local peaks of 7.4 at 3.5 eV and 5.3 at 5.2 eV. For light polarised across c, the ε₂ of the transitions between bands is already over 1 at 0.3 eV, the lowest energy that is looked at, so no onset is given. A clear window, in which it stays under 1 just above the plasmon, is looked for only where the plasmon lies under 5 eV.", "At 633 nm, by axis, ε is −6.7 + 10i across c and −0.93 + 12i along c. Depending on the polarisation, it reflects 60% across c and 47% along c, a contrast of 13 points.", "Between 0.5 and 5 eV, a small sphere of it in water absorbs with its most prominent peak at 4.12 eV, where its cross-section for each volume is 83 μm² per μm³ and ε is −1.7 + 3.9i for the polarisation that absorbs most. The sphere's plasmon needs ε₁ near −3.5 and a small ε₂.", "From 4.27 eV to 5.30 eV, ε₁ is negative for one polarisation and positive for another, and that is the widest of several such stretches. But to count as hyperbolic it has to be larger in size than ε₂ in both, and no such range is 0.05 eV wide. Within that stretch it comes nearest at 5.16 eV, where ε is −1.3 + 4.3i across c and 2.3 + 7.4i along c.", "The remaining notes are on the crystal's structure and ground state.", "The crystal lies 18 meV per atom above another structure of this formula, one built by analogy with a form of BaAu₂Cd, in space group Pnma."]}, "run_times": {"this_property": ["r²SCAN single point with independent-particle optics (4 atoms, 675 k-points, 66 bands, k·p interpolation between the k-points): 35 s on 4 vCPUs (AMD EPYC)."]}}